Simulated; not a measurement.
{"formula": "Rb5LiO2Te", "space_group": "P4/mmm", "property": "point defect", "of": {"defect": "interstitial H"}, "method": {"name": "r²SCAN+rVV10 supercell at one k-point, searched from several starting structures in PBEsol, corrected for its size, and set against HSE06's band edges", "program": "VASP 6.6.1, with our DFT code for the band edges and the permittivity, and pydefect 0.10.1 for the correction", "known_error": "Hydrogen's levels were 0.07 eV from measured ones on average in eight semiconductors; formation energies were 0.5 eV off for Schottky and Frenkel pairs, nearly all in halides, and a like calculation of neutral oxygen vacancies was 0.8 eV off."}, "notes": ["Charges from +1 to −1 were calculated, in a supercell of 54 atoms whose images lie 12.3 Å apart. There, at one mean-value k-point, away from Γ, VASP relaxed nine defect structures with PBEsol, and then, with r²SCAN+rVV10, the best at each charge that the defect held. A relaxation stops, often at its first step in the second functional, once it is predicted to gain under 4 meV more in the first or 8 meV in the second, and that gain is counted. One that runs out of steps may have up to 50 meV left. The size correction (after Kumagai and Oba) uses a static permittivity of 7.4 to 7.7 by axis.", "Only its likeliest places were calculated, so a lower one may have been missed. Only the nearest neighbours are listed, so longer bonds may be left out.", "The remaining notes are on the crystal's structure and ground state.", "Without spin–orbit coupling, a narrow gap in r²SCAN+rVV10 of a compound of Sb, Te, Hg or Tl can be too wide as well as too narrow."], "values": {"host_band_gap_eV": 1.95, "stable_charges": [1, -1], "transition_levels": [{"charges": "+1/-1", "above_valence_band_eV": 1.7, "below_conduction_band_eV": 0.26}], "formation_energy_with_fermi_level_at_valence_band_top_eV": {"+1": -0.92, "-1": 2.48}, "formation_energy_with_fermi_level_in_mid_gap_eV": 0.06, "growth_for_these_energies": {"favours_the_defect": "most", "chemical_potentials_from_elements_at_0_K_eV": {"H": -1.02}, "in_equilibrium_with": ["the phases into which the crystal would decompose, in its place", "solid Rb₂O from the Materials Project", "solid Rb₉O₂ from the Materials Project", "solid RbOH from the Materials Project"]}}, "structure": {"cell": {"a": 5.541, "c": 9.422}, "sites": [["Rb", "1a", 0, 0, 0], ["Rb", "4i", 0, 0.5, 0.2624], ["Li", "1b", 0, 0, 0.5], ["O", "2g", 0, 0, 0.3127], ["Te", "1c", 0.5, 0.5, 0]], "relaxed_in": "r²SCAN+rVV10", "starting_structure": "a calculated one from the Alexandria database"}, "ground_state": {"method": "r²SCAN+rVV10", "program": "our DFT code", "energy_above_hull_meV_per_atom": 41, "magnetic_order": "none"}, "notes_on_the_results": {"notes": ["Aligned by the mean electrostatic potential, HSE06's valence-band top lies 0.60 eV below r²SCAN+rVV10's, and its conduction-band bottom 0.41 eV above r²SCAN+rVV10's, whose gap is 0.94 eV with the supercell's settings. These values leave out spin–orbit coupling, which hardly changes the ground state's gap. Unless it is said below, a deep level stays put while those edges move, so its depth changes by that edge's shift.", "The level (+1/−1) takes more than one electron at once (negative U), and there the charge 0 lies 0.16 eV higher by a hydrogen-like estimate.", "At a charge of +1, it has 1 O at 0.98 Å. At a charge of −1, it has 8 Rb at 3.30 to 3.33 Å and 4 Li at 3.97 Å.", "These energies put the crystal 41 meV per atom above its competing phases of other formulas, so it is taken as level with them, which narrows the chemical potentials' range or fixes them. From H₂ gas at 1000 K and 1 bar, whatever else that would form, H⁺ costs −1.23 eV with the Fermi level at the valence-band top.", "H₂ and O₂ are taken as no richer than at 1000 K and 1 bar, and all else is at 0 K. Steam and hydrogen's other gaseous compounds are counted only as solids at 0 K, so in a crystal that hydrogen reduces easily the true formation energy is higher. With the Fermi level less than 0.92 eV above the valence-band top its energy is below zero, so it would form until it had pushed the Fermi level back."]}, "run_times": {"this_property": ["Our DFT code, r²SCAN single point, 2 runs (9 atoms): 4 s (36 k-points) and 12 s (128 k-points) on 4 vCPUs.", "Our DFT code, r²SCAN single point with band energies, 3 runs (9 atoms): from 4 s (36 k-points, bands at 13 k-points) to 14 s (64 k-points, bands at 4 k-points) on 4 vCPUs, summing to 32 s.", "Our DFT code, HSE06 single point with band energies (9 atoms, 75 k-points, bands at 1 k-point): 70 s on 16 vCPUs (Intel Xeon).", "Our DFT code, r²SCAN DFPT Γ-point phonons, permittivity and Born charges with their ground state (9 atoms, 72 k-points, further k-points of its own for the field's response): 58 s on 16 vCPUs (AMD EPYC).", "pydefect, finite-size charge corrections, 9 runs: 1 to 3 s each on 4 vCPUs (AMD EPYC), summing to 18 s.", "Its runs, timed or not, include those on the perfect crystal, and any on an element, but not those behind its hull of competing phases."]}}